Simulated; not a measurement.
{"formula": "Ba2CoTaO6", "space_group": "Immm", "property": "orbital make-up of the electronic states", "method": {"name": "r²SCAN+U (U = 2.3 eV on Co), with Löwdin's projections of the states", "program": "our DFT code", "known_error": "In our tests on eleven compounds of Cr to Ni, VASP's U, which acts on other orbitals than our DFT code's, gave the d states 1 to 9 points more of the valence edge, in one made the lowest empty state another band's, and moved the d states' centre up by up to 0.4 eV and the anion's p down by up to 0.6 in the five where those were compared, while another choice of orbitals often changes a share by 10 to 60% of itself."}, "notes": ["Our DFT code projects the states on free atoms' orbitals, made orthogonal by Löwdin's method, and our own script averages over energy, so counts and shares are approximate.", "A shell's centre is the mean energy of the middle 80% of its filled states, over all its element's atoms, and its marks are the means around their 10% and 90% points. Its count includes its share of the bonds, so a formally empty shell has one too.", "What a shell has below the lowest energy that is counted, as in the 2s bands of N, O and F, is left out, so its count can be short.", "Energies are from the valence-band top, and states are counted down to −12 eV, or −17 for Ba 5p. A shell may have gaps between its marks, so its centre is a mean and needn't be a level. Weight in a distant band can pull a mark far out, and the centre too.", "The U lowers the filled states of the shell that it acts on and raises the empty ones, so these figures depend on its size.", "The shares of the highest filled and the lowest empty state are means over any states that are degenerate with them. Those within 0.3 eV can differ, since a flatter band nearby can outweigh that state.", "The rest of the states lies in shells that aren't named, such as most elements' outer s, or in no orbital, as between the atoms. Most metals' empty p shells aren't projected on, so their neighbours' counts and shares take in part of that weight.", "The empty d shell of Ba is projected on for the shares, and not for the counts.", "The d shell of Ba is wide enough to take in part of the neighbours' states, so its weight in the filled states can be too high.", "These states are calculated without spin–orbit coupling, which would split Ba 5p and Ta 5d.", "The remaining notes are on the crystal's structure and ground state.", "In our tests on oxides, the gap in r²SCAN with a U missed measured ones by 0.5 eV on average, and was about as often too wide as too narrow.", "r²SCAN+U can choose the wrong magnetic order, or give one to a crystal that really has none.", "With a U, an order of the d orbitals can distort a crystal far more than it really does."], "caution": "The crystal's structure or ground state is in some doubt; see the notes after the results.", "values": {"filled_shells": {"Ba 5p": {"electrons_per_atom": 5.9, "centre_eV": -10.12, "lower_mark_eV": -10.5, "upper_mark_eV": -8.4}, "Co 3d": {"electrons_per_atom": 6.8, "centre_eV": -4.74, "lower_mark_eV": -6.5, "upper_mark_eV": -1.1}, "Ta 5d": {"electrons_per_atom": 2.5, "centre_eV": -3.31, "lower_mark_eV": -5.9, "upper_mark_eV": -2.1}, "O 2p": {"electrons_per_atom": 5.1, "centre_eV": -1.93, "lower_mark_eV": -4.5, "upper_mark_eV": -0.4}}, "shares_within_0.3_eV_of_the_valence_band_top_percent": {"O 2p": 90, "Co 3d": 6, "Ba 5d": 1, "the rest": 2}, "shares_within_0.3_eV_of_the_conduction_band_bottom_percent": {"Co 3d": 77, "O 2p": 18, "Ta 5d": 3, "Ba 5d": 1, "the rest": 2}, "shares_of_the_highest_filled_state_percent": {"O 2p": 91, "Co 3d": 6, "the rest": 3}, "shares_of_the_lowest_empty_state_percent": {"Co 3d": 79, "O 2p": 13, "Ta 5d": 5, "Ba 5d": 1, "the rest": 2}}, "structure": {"cell": {"a": 5.661, "b": 5.711, "c": 8.184}, "sites": [["Ba", "4i", 0, 0, 0.2491], ["Co", "2b", 0, 0.5, 0.5], ["Ta", "2d", 0.5, 0, 0.5], ["O", "4j", 0.5, 0, 0.257], ["O", "8n", 0.25, 0.2524, 0]], "relaxed_in": "r²SCAN+U (U = 2.3 eV on Co)", "starting_structure": "a calculated one from the Open Quantum Materials Database"}, "ground_state": {"method": "r²SCAN+U", "program": "our DFT code", "energy_above_hull_meV_per_atom": 32, "magnetic_order": "antiferromagnetic", "kind_of_order_is_decided_in_this_method": false}, "notes_on_the_results": {"notes": ["The highest energy at which Ba 5p holds most of the states is −9.77 eV, and the next band begins 3.15 eV above that.", "The remaining notes are on the crystal's structure and ground state.", "The crystal's structure is within 0.1 Å of space group I4/mmm.", "The crystal's relaxation began in space group I4/mmm with 10 atoms in the primitive cell, and didn't keep that symmetry.", "The crystal lies 32 meV per atom above another structure of this formula, one built by analogy with a form of Ba₂CrTaO₆, in space group P6_3/mmc.", "The electrons with a U may settle in several states, and this is the lowest that a search found in this cell."]}, "run_times": {"this_property": ["Our DFT code, r²SCAN+U single point with density of states, 2 runs (20 atoms, 6×6×6 k-mesh, 12×12×12 k-mesh for the density of states, spin-polarised): 3.0 to 3.6 min each on 16 vCPUs (AMD EPYC).", "Of these, the runs added for the analysis of the shells (methods run: r²SCAN+U) used 48 vCPU-minutes.", "Of these, the runs added for the analysis of the band edges (methods run: r²SCAN+U) used 57 vCPU-minutes.", "A calculation may also rest on runs that weren't added for it."]}}